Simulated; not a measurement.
{"material": "AlN with Lu on 8.33% of the cation sites, stress-free", "wanted": "its permittivity, stiffness and piezoelectric constants", "series": ["AlN with 4 X on cation sites, in a cell of 48 formula units, stress-free: the element X changes", "AlN with n Lu on cation sites, in a cell of 48 formula units, stress-free: the number n changes", "Wurtzites with 4 Lu on cation sites, in a cell of 48 formula units, stress-free: the host changes"], "method": "Plane-wave PAW DFT in our DFT code, at 0 K, in a neutral periodic cell of 48 formula units, Al44Lu4N48, with a smooth cutoff centred at 570 eV (510 in HSE06). Structures were searched with the learned potential PET-MAD, and relaxed on the forces of r²SCAN+rVV10. The cations are in one fixed quasi-random arrangement. The cell's a and c are relaxed, and it keeps its hexagonal shape. Values in r²SCAN, PBEsol, LDA and HSE06 are each relaxed again in that functional, on its own lattice. Gaps are between the last filled and the first empty level on four k-points that include Γ, after a search for lower electronic states. Optical permittivities and Born charges are by perturbation theory, on k-points that our DFT code refines. The ions' harmonic response, the stiffness and the Berry phases are by finite differences on the k-point (¼, ¼, ¼), and in HSE06 on those four points.", "definitions": "Permittivities are relative and at fixed strain, stiffnesses are at fixed field, and piezoelectric constants are the proper ones. All are those of one domain, with no part from moving walls, hopping defects or a change of phase. Axis 3 is c, from a cation to the anion that it bonds along c, and the tensors are averaged about it. d33f = e33/C33 and e31f = e31 − e33·C13/C33 are a clamped film's, kt² = e33²/(e33² + ε₀·ε33·C33), and the sound speed is the longitudinal one at open circuit. The effective polar frequency is that at which one vibration with all the Born charges' strength would give the ions' part of the permittivity. The shifts are means along axis 3, for a field or a strain along it, and linearity is tested only there. Coordinations are Hoppe's effective ones.", "known_errors": ["Mean errors of r²SCAN+rVV10 against measurements at room temperature, with marks that were set beforehand: undoped wurtzites' stiffness, 5% on 15 values (mark 10%); undoped wurtzites' piezoelectric constants, 17% on 6 values (mark 20%); undoped wurtzites' static permittivity, 8% on 5 values (mark 15%); AlScN's stiffness, 5% on 14 values (mark 10%) and 8% on 6 changes with doping (mark 50%); AlScN's piezoelectric constants e, 10% on 11 values (mark 20%) and 22% on 2 changes with doping (mark 50%); AlScN's piezoelectric constants d, 13% on 7 values (mark 30%); d33 in wurtzite alloys other than AlScN, 57% on 4 values (mark 30%), which misses; their gain in d33, 37% on 6 changes with doping (mark 50%); AlN alloys' coupling, 36% on 7 values (mark 30%) and 65% on 2 changes with doping (mark 50%), which misses; AlN alloys' sound speed, 6% on 5 values (mark 7%) and 20% on 3 changes with doping (mark 50%); AlN alloys' static permittivity, 19% on 8 values (mark 20%); wurtzites' optical permittivity, 12% on 11 values (mark 10%) and 37% on 5 changes with doping (mark 50%), which misses.", "For AlN and its alloys alone, the sizes were off by these amounts: static permittivity −35 to +15% (9 values); constants e −13 to +24% (14 values); constants d −22 to +28% (9 values); coupling −4 to +94% (7 values); stiffness −16 to +14% (19 values); optical permittivity −6 to −3% (3 values).", "Most alloys' measured values are films' or resonators', and laboratories differ by up to about half, so that error may not all be the method's. Strained films, GaN's piezoelectric constants and hosts other than AlN, GaN and ZnO weren't checked against measurements.", "Against denser k-meshes, in three alloys, the semilocal permittivities, stiffnesses and e33 moved by 0.2% at most, and the shears' e by under 2%.", "In 8 polar cells VASP, along our DFT code's patterns of shifts, differed on average by 12.6% in the ions' part of ε33, 1.2% in e33 and 0.3% in C33.", "In 12 nitride alloys, the standard deviation between two or three quasi-random arrangements was 0 to 8% in e33, 1 to 12% in d33f and 0 to 5% in ε33."], "phases": {"wurtzite": {"static_permittivity_33": {"r²SCAN+rVV10": 9.93, "r²SCAN": 9.95, "PBEsol": 10.6, "LDA": 10.33, "HSE06": 9.94}, "static_permittivity_11": {"r²SCAN+rVV10": 8.18, "r²SCAN": 8.2, "PBEsol": 8.7, "LDA": 8.5, "HSE06": 8.14}, "optical_permittivity_33": {"r²SCAN+rVV10": 4.61, "r²SCAN": 4.59, "PBEsol": 5.03, "LDA": 4.93, "HSE06": 4.49}, "optical_permittivity_11": {"r²SCAN+rVV10": 4.42, "r²SCAN": 4.4, "PBEsol": 4.8, "LDA": 4.71, "HSE06": 4.31}, "e33_C_per_m2": {"r²SCAN+rVV10": 1.71, "r²SCAN": 1.65, "PBEsol": 1.78, "LDA": 1.85, "HSE06": 1.73}, "e31_C_per_m2": {"r²SCAN+rVV10": -0.65, "r²SCAN": -0.62, "PBEsol": -0.68, "LDA": -0.71, "HSE06": -0.65}, "e15_C_per_m2": {"r²SCAN+rVV10": -0.31, "r²SCAN": -0.29, "PBEsol": -0.33, "LDA": -0.35, "HSE06": -0.31}, "d33_pm_per_V": {"r²SCAN+rVV10": 7.3, "r²SCAN": 7.0, "PBEsol": 8.5, "LDA": 8.5, "HSE06": 7.5}, "d31_pm_per_V": {"r²SCAN+rVV10": -2.9, "r²SCAN": -2.8, "PBEsol": -3.5, "LDA": -3.5, "HSE06": -3.0}, "d15_pm_per_V": {"r²SCAN+rVV10": -2.7, "r²SCAN": -2.6, "PBEsol": -3.2, "LDA": -3.2, "HSE06": -2.8}, "d33f_pm_per_V": {"r²SCAN+rVV10": 5.17, "r²SCAN": 5.01, "PBEsol": 5.87, "LDA": 5.84, "HSE06": 5.32}, "e31f_C_per_m2": {"r²SCAN+rVV10": -1.25, "r²SCAN": -1.2, "PBEsol": -1.36, "LDA": -1.42, "HSE06": -1.28}, "thickness_coupling_kt2_percent": {"r²SCAN+rVV10": 9.1, "r²SCAN": 8.6, "PBEsol": 10.0, "LDA": 10.5, "HSE06": 9.5}, "C33_GPa": {"r²SCAN+rVV10": 330, "r²SCAN": 330, "PBEsol": 303, "LDA": 317, "HSE06": 326}, "C11_GPa": {"r²SCAN+rVV10": 368, "r²SCAN": 367, "PBEsol": 342, "LDA": 359, "HSE06": 366}, "C12_GPa": {"r²SCAN+rVV10": 142, "r²SCAN": 139, "PBEsol": 137, "LDA": 146, "HSE06": 142}, "C13_GPa": {"r²SCAN+rVV10": 117, "r²SCAN": 115, "PBEsol": 116, "LDA": 122, "HSE06": 118}, "C44_GPa": {"r²SCAN+rVV10": 113, "r²SCAN": 113, "PBEsol": 103, "LDA": 107, "HSE06": 113}, "sound_speed_along_c_km_per_s": {"r²SCAN+rVV10": 9.41, "r²SCAN": 9.41, "PBEsol": 9.09, "LDA": 9.21, "HSE06": 9.38}, "gap_eV": {"r²SCAN+rVV10": 4.41, "r²SCAN": 4.42, "PBEsol": 3.71, "LDA": 3.97, "HSE06": 5.16}, "lattice_constants_A": {"r²SCAN+rVV10": [3.156, 5.009], "r²SCAN": [3.16, 5.017], "PBEsol": [3.165, 5.016], "LDA": [3.14, 4.975], "HSE06": [3.16, 5.006]}, "what_explains_them_in_r²SCAN+rVV10": {"c_over_a": 1.587, "mean_u": 0.3842, "least_and_most_buckling_of_a_column_A": [0.44, 0.63], "volume_per_cation_site_A3": 21.61, "density_g_per_cm3": 4.097, "by_element": {"Al": {"coordination": 4.0, "bond_A": 1.897, "bader_charge_e": 2.5, "born_charge_11_33_e": [2.56, 2.71], "shift_against_N_pm_per_MV_per_cm": 0.22, "shift_against_N_pm_per_percent_of_strain": 0.9}, "Lu": {"coordination": 4.0, "bond_A": 2.136, "bader_charge_e": 1.93, "born_charge_11_33_e": [2.82, 3.09], "shift_against_N_pm_per_MV_per_cm": 0.33, "shift_against_N_pm_per_percent_of_strain": 2.65}, "N": {"coordination": 3.9, "bond_A": 1.905, "bader_charge_e": -2.45, "born_charge_11_33_e": [-2.58, -2.74]}}, "largest_shear_stress_that_the_held_shape_leaves_GPa": 0.4, "effective_polar_frequency_11_33_per_cm": [651, 582], "ions'_part_of_the_permittivity_33": {"linear": 5.32, "between fields of ±1 MV/cm": 5.32}, "with_the_ions_clamped": {"e33_C_per_m2": -0.45, "C33_GPa": 442}, "ions'_part_of_e33_C_per_m2": {"linear": 2.16, "between strains of ±0.5%": 2.16}}}}, "changes": {"from": "AlN, stress-free", "the wurtzite phase's static permittivity along c": {"r²SCAN+rVV10": 0.78, "r²SCAN": 0.78, "PBEsol": 0.81, "LDA": 0.8, "HSE06": 0.79, "methods_agree_on_the_sign": "yes"}, "the wurtzite phase's e33, in C/m²": {"r²SCAN+rVV10": 0.2, "r²SCAN": 0.19, "PBEsol": 0.19, "LDA": 0.21, "HSE06": 0.2, "methods_agree_on_the_sign": "yes"}, "the wurtzite phase's d33 with its plane clamped, in pm/V": {"r²SCAN+rVV10": 1.25, "r²SCAN": 1.2, "PBEsol": 1.39, "LDA": 1.41, "HSE06": 1.3, "methods_agree_on_the_sign": "yes"}, "the wurtzite phase's thickness coupling kt², in %": {"r²SCAN+rVV10": 2.3, "r²SCAN": 2.2, "PBEsol": 2.4, "LDA": 2.6, "HSE06": 2.4, "methods_agree_on_the_sign": "yes"}, "the wurtzite phase's C33, in GPa": {"r²SCAN+rVV10": -54, "r²SCAN": -54, "PBEsol": -51, "LDA": -54, "HSE06": -55, "methods_agree_on_the_sign": "yes"}}, "r²SCAN+rVV10_structure_of_the_wurtzite_phase": {"cell_A": [[9.469, 0.0, 0.0], [0.0, 10.934, 0.0], [0.0, 0.0, 10.018]], "fractional_positions": {"Al": "0.9990 0.0021 0.0002; 0.1651 0.2503 0.9992; 0.0013 0.1666 0.2507; 0.1581 0.4147 0.2468; 0.9942 0.9994 0.5008; 0.1603 0.2518 0.5003; 0.9997 0.1671 0.7497; 0.1622 0.4182 0.7541; 0.9984 0.5008 0.9999; 0.1644 0.7496 0.0005; 0.0029 0.6673 0.2504; 0.1595 0.9157 0.2457; 0.9936 0.4982 0.5014; 0.1593 0.7536 0.5006; 0.0007 0.6657 0.7499; 0.1627 0.9164 0.7562; 0.3323 0.0002 0.0025; 0.5006 0.2467 0.0054; 0.3300 0.1718 0.2471; 0.5064 0.4084 0.2490; 0.5062 0.2448 0.4957; 0.3311 0.1616 0.7542; 0.3313 0.5015 0.0089; 0.4960 0.7526 0.9952; 0.3289 0.6776 0.2480; 0.5020 0.9197 0.2455; 0.5054 0.7535 0.5062; 0.3276 0.6711 0.7528; 0.5009 0.9173 0.7552; 0.6687 0.0004 0.9996; 0.8341 0.2489 0.0002; 0.6699 0.1637 0.2498; 0.8364 0.4107 0.2509; 0.6739 0.9973 0.5000; 0.8335 0.2485 0.4996; 0.6687 0.1600 0.7493; 0.8386 0.4155 0.7515; 0.6695 0.4958 0.0017; 0.8391 0.7533 0.9971; 0.8384 0.9206 0.2499; 0.6775 0.4990 0.5038; 0.8355 0.7507 0.5054; 0.6717 0.6698 0.7521; 0.8358 0.9174 0.7511", "Lu": "0.3326 0.9996 0.4920; 0.4996 0.4128 0.7478; 0.3298 0.5031 0.4814; 0.6667 0.6686 0.2446", "N": "0.0000 0.0047 0.1887; 0.1640 0.2510 0.1875; 0.9984 0.1638 0.4422; 0.1414 0.4085 0.4327; 0.0002 0.0015 0.6922; 0.1673 0.2507 0.6932; 0.0000 0.1672 0.9395; 0.1662 0.4175 0.9460; 0.9965 0.5018 0.1891; 0.1634 0.7501 0.1885; 0.9980 0.6634 0.4427; 0.1433 0.9106 0.4327; 0.9998 0.4994 0.6923; 0.1630 0.7536 0.6921; 0.0008 0.6656 0.9391; 0.1646 0.9166 0.9465; 0.3302 0.0027 0.1986; 0.5015 0.2436 0.1932; 0.3306 0.1883 0.4337; 0.5236 0.4081 0.4422; 0.3301 0.9956 0.7078; 0.4994 0.2259 0.6835; 0.3328 0.1673 0.9450; 0.4972 0.4155 0.9617; 0.3332 0.5017 0.2068; 0.4820 0.7614 0.1799; 0.3334 0.6944 0.4362; 0.5228 0.9098 0.4331; 0.3148 0.5101 0.6953; 0.4996 0.7505 0.6982; 0.3307 0.6665 0.9432; 0.5009 0.9196 0.9438; 0.6700 0.9995 0.1886; 0.8359 0.2465 0.1910; 0.6714 0.1614 0.4397; 0.8345 0.4134 0.4409; 0.6691 0.9953 0.6916; 0.8324 0.2491 0.6911; 0.6670 0.1668 0.9407; 0.8350 0.4145 0.9408; 0.6710 0.4815 0.1874; 0.8533 0.7611 0.1843; 0.6689 0.6654 0.4594; 0.8346 0.9143 0.4412; 0.6859 0.5078 0.6919; 0.8373 0.7529 0.6956; 0.6679 0.6667 0.9483; 0.8344 0.9188 0.9398"}}, "run_times": ["one phase's search with PET-MAD, and its r²SCAN+rVV10 relaxations in our DFT code (96 atoms): 211 s on 4 vCPUs (AMD EPYC).", "one phase's search with PET-MAD, and its r²SCAN+rVV10 relaxations in our DFT code (96 atoms): 113 s on 8 vCPUs (AMD EPYC).", "r²SCAN+rVV10 relaxations and responses to fields and strains, for 1 phase, in our DFT code (96 atoms): 1,009 s on 8 vCPUs (AMD EPYC).", "the phases relaxed again in r²SCAN, in our DFT code, with steps from PET-MAD (96 atoms): 74 s on 4 vCPUs (AMD EPYC).", "r²SCAN relaxations and responses to fields and strains, for 1 phase, in our DFT code (96 atoms): 577 s on 8 vCPUs (AMD EPYC).", "the phases relaxed again in PBEsol, in our DFT code, with steps from PET-MAD (96 atoms): 45 s on 4 vCPUs (AMD EPYC).", "PBEsol relaxations and responses to fields and strains, for 1 phase, in our DFT code (96 atoms): 415 s on 8 vCPUs (AMD EPYC).", "the phases relaxed again in LDA, in our DFT code, with steps from PET-MAD (96 atoms): 40 s on 4 vCPUs (AMD EPYC).", "LDA relaxations and responses to fields and strains, for 1 phase, in our DFT code (96 atoms): 364 s on 8 vCPUs (AMD EPYC).", "HSE06 relaxations and responses to fields and strains, for 1 phase, in our DFT code (96 atoms): 134 s on one H200."]}